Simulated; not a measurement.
{"formula": "Ni3P", "space_group": "P4_2/n", "property": "electric field gradients and quadrupole couplings", "method": {"name": "r²SCAN", "program": "our DFT code", "known_error": "In our tests on 74 crystals, 83 quadrupole couplings of various elements lay typically 10% from the measured ones, and within 25% four times in five, though small ones can be far off."}, "notes": ["The gradients are for atoms at rest. Vzz is the tensor's principal value of largest size. A coupling is the size of eQVzz/h, for the isotope's tabulated quadrupole moment Q (Stone, IAEA, INDC(NDS)-0833, 2021). A site's number counts its element's sites in the structure's order."], "caution": "Some of these results are doubtful; see the notes after them.", "structure": {"origin_choice": 2, "cell": {"a": 8.882, "c": 4.325}, "sites": [["Ni", "8g", 0.0252, 0.5762, 0.2467], ["Ni", "8g", 0.1144, 0.2181, 0.0268], ["Ni", "8g", 0.1415, 0.6742, 0.739], ["P", "8g", 0.0359, 0.2038, 0.5232]], "relaxed_in": "r²SCAN", "starting_structure": "a calculated one from the Alexandria database"}, "values": {"sites": {"Ni1": {"Vzz_1e21_V_per_m2": -4.54, "asymmetry": 0.47, "Vzz_axis": "at 78° to its shortest bond (to P)", "isotope": "61Ni", "quadrupole_coupling_size_MHz": 17.8, "highest_NQR_line_MHz": 9.22}, "Ni2": {"Vzz_1e21_V_per_m2": 3.93, "asymmetry": 0.59, "Vzz_axis": "at 15° to its shortest bond (to P)", "isotope": "61Ni", "quadrupole_coupling_size_MHz": 15.4, "highest_NQR_line_MHz": 8.14}, "Ni3": {"Vzz_1e21_V_per_m2": 5.64, "asymmetry": 0.23, "Vzz_axis": "at 16° to its shortest bond (to P)", "isotope": "61Ni", "quadrupole_coupling_size_MHz": 22.1, "highest_NQR_line_MHz": 11.1}, "P": {"Vzz_1e21_V_per_m2": -0.78, "asymmetry": 0.85}}}, "ground_state": {"method": "r²SCAN", "program": "our DFT code", "energy_above_hull_meV_per_atom": 16, "magnetic_order": "none"}, "notes_on_the_results": {"notes": ["By Löwdin's projections, Ni1's d orbitals hold 8.92 electrons, and dxy + dx²−y² − (dxz + dyz)/2 − dz² is −0.16, with z along the axis of Vzz; Ni2's d orbitals hold 8.91 electrons, and dxy + dx²−y² − (dxz + dyz)/2 − dz² is +0.10, with z along the axis of Vzz; Ni3's d orbitals hold 8.92 electrons, and dxy + dx²−y² − (dxz + dyz)/2 − dz² is +0.20, with z along the axis of Vzz. These counts move charge from anions to cations, so they compare only between sites with like neighbours, and to about 0.03 electron. A positive imbalance makes Vzz more positive, but uneven p orbitals, which aren't counted, often outweigh it.", "The gradient at Ni1, Ni2 and Ni3 is less sure than the known error says. In our repeats of gradients over 0.3 × 10²¹ V/m² that passed our other checks, our DFT code's and VASP's sizes differed by over a quarter at 17 of 48 sites of Ni and 12 of 44 of Ir, against 4% of all others.", "At P, a coarser mesh of k-points may change the gradient by up to a quarter, or by 0.04 × 10²¹ V/m² where it is small.", "Where the asymmetry is near 1, Vzz's sign and axis say little.", "The remaining notes are on the crystal's structure and ground state.", "The crystal lies 16 meV per atom above another structure of this formula, a measured one (COD 9011823) in space group I-4."]}, "run_times": {"this_property": ["Our DFT code, r²SCAN single point with electric field gradients, 2 runs (32 atoms): 28 s (160 k-points) and 38 s (300 k-points) on 16 vCPUs (AMD EPYC).", "Our DFT code, r²SCAN single point (32 atoms, 252 k-points): 38 s on 16 vCPUs (AMD EPYC).", "Together these used 28 vCPU-minutes."]}}